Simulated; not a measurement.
{"formula": "RhCu3Al6", "space_group": "P3m1", "property": "relaxed structure and formation energy", "method": {"name": "r²SCAN", "program": "dft", "known_error": "On alloys and other crystals with few anions or none in our tests, it missed measured formation enthalpies by 0.05 eV per atom and volumes by 1.5% on average. Its competing phases and elements may have used any of our builds. Put on one zero, their energies agreed within 0.13 meV per atom in nine of ten, but about one magnetic run in fifty ended in another state."}, "notes": ["A learned potential took the relaxation's first steps, and DFT finished it. No distortion of lower symmetry was looked for, except any that an order of spins or orbitals brings, so the crystal may be unstable against one.", "The hull is built from a list of measured and predicted phases of these elements, in the same method. Most of those were relaxed by a learned potential and then loosely by DFT, which in a few left the potential's cell as it was.", "In our tests the cohesive energies of 22 transition metals missed by 0.4 eV per atom on average, and a compound carries its elements' errors in proportion.", "The states at the Fermi level are averaged over about 0.1 eV.", "A label such as Cu1 counts that element's sites, in the structure's order.", "The formation energy is relative to fcc Rh, fcc Cu and fcc Al.", "Our list of phases has no other structure of this formula, so none was compared."], "values": {"formation_energy_eV_per_atom": -0.442, "energy_above_hull_meV_per_atom": 0, "cohesive_energy_eV_per_atom": 4.31, "band_gap_eV": 0.0, "states_at_fermi_level_per_eV_per_atom": 0.16, "unenhanced_sommerfeld_coefficient_mJ_per_K2_per_mol_of_atoms": 0.38, "density_g_per_cm3": 5.11, "volume_Å3_per_atom": 14.79, "magnetic_order": "none", "dimensions_of_bonding": 3, "is_polar": true, "nearest_neighbours_Å": {"Cu–Al": 2.43, "Rh–Al": 2.45}, "neighbours": {"Rh": "8 Al at 2.45 to 2.61 Å and 3 Cu at 2.83 Å", "Cu1 and Cu3": "8 Al at 2.46 to 2.61 Å and 3 Cu at 2.81 Å", "Cu2": "8 Al (1 at 2.43, 1 at 2.55 and 6 at 2.58 Å) and 3 Rh at 2.83 Å", "Al1": "4 Cu (1 at 2.46 and 3 at 2.58 Å), 1 Rh at 2.49 Å and 6 Al (3 at 2.79 and 3 at 3.09 Å)", "Al2": "1 Rh at 2.48 Å, 4 Cu (1 at 2.54 and 3 at 2.61 Å) and 6 Al (3 at 2.79 and 3 at 2.97 Å)", "Al3": "5 Cu (1 at 2.43, 1 at 2.49 and 3 at 2.60 Å) and 6 Al (3 at 2.79 and 3 at 2.99 Å)", "Al4": "2 Cu at 2.50 and 2.55 Å, 3 Rh at 2.61 Å and 6 Al (3 at 2.79 and 3 at 2.86 Å)", "Al5": "3 Rh at 2.45 Å, 3 Cu at 2.58 Å and 6 Al (3 at 2.86 and 3 at 3.09 Å)", "Al6": "6 Cu (3 at 2.49 and 3 at 2.51 Å) and 6 Al (3 at 2.97 and 3 at 2.99 Å)"}, "lowest_mixture_of_other_formulas": [{"formula": "RhCu2Al4", "space_group": "Cmmm", "share_of_atoms": 0.7, "formation_energy_eV_per_atom": -0.533, "structure_is_by_analogy": true}, {"formula": "CuAl2", "space_group": "Fm-3m", "share_of_atoms": 0.3, "formation_energy_eV_per_atom": -0.211, "structure_is_from": "the Materials Project"}], "energy_above_that_mixture_meV_per_atom": -5}, "structure": {"cell": {"a": 4.138, "c": 9.976}, "sites": [["Rh", "1a", 0, 0, 0], ["Cu", "1a", 0, 0, 0.4966], ["Cu", "1b", "1/3", "2/3", 0.1514], ["Cu", "1b", "1/3", "2/3", 0.6449], ["Al", "1a", 0, 0, 0.2497], ["Al", "1a", 0, 0, 0.7511], ["Al", "1b", "1/3", "2/3", 0.3948], ["Al", "1b", "1/3", "2/3", 0.8954], ["Al", "1c", "2/3", "1/3", 0.053], ["Al", "1c", "2/3", "1/3", 0.5743]], "relaxed_in": "r²SCAN", "before_relaxation": {"source": "a calculated one, made by putting other elements into a structure from the Materials Project or the Crystallography Open Database and relaxing it with the learned potential PET-OMat", "space_group": "P3m1", "cell": {"a": 4.165, "c": 10.045}, "sites": [["Rh", "1a", 0, 0, 0], ["Cu", "1a", 0, 0, 0.4968], ["Cu", "1b", "1/3", "2/3", 0.152], ["Cu", "1b", "1/3", "2/3", 0.6458], ["Al", "1a", 0, 0, 0.2501], ["Al", "1a", 0, 0, 0.7519], ["Al", "1b", "1/3", "2/3", 0.3953], ["Al", "1b", "1/3", "2/3", 0.8954], ["Al", "1c", "2/3", "1/3", 0.0532], ["Al", "1c", "2/3", "1/3", 0.5743]]}}, "notes_on_the_results": {"notes": ["The relaxed crystal is itself among the listed phases, one built by analogy with a form of CoCu₃Al₆.", "No lower state came from starting with parallel spins."]}, "run_times": {"relaxation_and_ground_state": ["The learned potential PET-MAD, first guess at the structure, which DFT may not use (10 atoms): 12 s on 4 vCPUs (AMD EPYC).", "r²SCAN single point, 5 runs (10 atoms): from 8 s (243 k-points, light settings) to 17 s (576 k-points) on 4 vCPUs (AMD EPYC), summing to 64 s.", "r²SCAN relaxation (10 atoms, 243 k-points, 5 steps): 7 s on 16 vCPUs (AMD EPYC).", "r²SCAN single point with band energies (10 atoms, 400 k-points, bands at 192 k-points): 10 s on 16 vCPUs (AMD EPYC).", "Together these used 9.6 vCPU-minutes."]}}